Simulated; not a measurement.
{"series": "Ions by the loss of I from CHBrₙI, in the gas", "what_changes": "the number of Br ligands, n", "about": "These values are gathered from the members' own records, and the series may have further members that aren't given here. A pair of members is compared in the methods that have both. The methods disagree on it if two put it in opposite orders, each by more than any stated margin, and it's otherwise too close to tell if one is within that margin. Signs are counted likewise. A percentage is null where the mean size is within the margin. Agreement between methods doesn't show that they're right.", "quantities": [{"quantity": "the threshold at 0 K of dissociative attachment, with the electron on what is lost, in eV", "methods_and_checks": ["A threshold is the least energy that an electron has to bring for the parts at rest, with no barrier or resonance calculated, and a negative one means that the step gives out energy. Single points in PySCF, in a triple-zeta basis with diffuse functions (quadruple zeta for CCSD(T)), on ωB97X-D3(BJ) structures, with a shared spin–orbit shift and, unless the value is vertical, zero-point energy. A member may never have been made. Each ion has the lowest form that any start reached. Other isomers weren't searched for, and may lie lower. Thresholds of attachment aren't checked against measurements."], "members": [{"member": "e⁻ + CHI → CH + I⁻", "note": "The methods disagree on the spin of CHI: the triplet is lower in PBE0-D3(BJ) and r²SCAN-D4, by up to 0.25 eV. The relaxed CHI is taken as the singlet in every method. In the reference determinant of CCSD(T), CHI is a mixture of spins (⟨S²⟩ is 0.48, against 0.00 for a pure singlet), which makes CCSD(T) less sure.", "ωB97M-V": -0.31, "PBE0-D3(BJ)": -0.16, "r²SCAN-D4": -0.16, "B2GP-PLYP-D3(BJ)": -0.3, "CCSD(T)": -0.31}, {"member": "e⁻ + CHBrI → CHBr + I⁻", "note": "The methods disagree on the spin of CHBr: the triplet is lower in PBE0-D3(BJ), by up to 0.05 eV. The relaxed CHBr is taken as the singlet in every method. In the reference determinant of CCSD(T), CHBr is a mixture of spins (⟨S²⟩ is 0.43, against 0.00 for a pure singlet), which makes CCSD(T) less sure.", "ωB97M-V": -0.63, "PBE0-D3(BJ)": -0.28, "r²SCAN-D4": -0.47, "B2GP-PLYP-D3(BJ)": -0.44, "CCSD(T)": -0.58}], "agreement": {"margin": 0.05, "all methods": {"on_each_member's_sign": {"agree": 2, "disagree": 0}, "on_each_pair's_order": {"agree": 1, "disagree": 0}}, "PBE0-D3(BJ) against ωB97M-V": {"on_each_member's_sign": {"agree": 2, "disagree": 0}, "on_each_pair's_order": {"agree": 1, "disagree": 0}, "mean_difference": 0.25, "mean_absolute_difference_as_percent_of_the_mean_size": 53.2, "mean_absolute_difference_in_changes_between_members_as_percent_of_their_mean_size": 62.5}, "r²SCAN-D4 against ωB97M-V": {"on_each_member's_sign": {"agree": 2, "disagree": 0}, "on_each_pair's_order": {"agree": 1, "disagree": 0}, "mean_difference": 0.155, "mean_absolute_difference_as_percent_of_the_mean_size": 33.0, "mean_absolute_difference_in_changes_between_members_as_percent_of_their_mean_size": 3.1}, "B2GP-PLYP-D3(BJ) against ωB97M-V": {"on_each_member's_sign": {"agree": 2, "disagree": 0}, "on_each_pair's_order": {"agree": 1, "disagree": 0}, "mean_difference": 0.1, "mean_absolute_difference_as_percent_of_the_mean_size": 21.3, "mean_absolute_difference_in_changes_between_members_as_percent_of_their_mean_size": 56.2}, "CCSD(T) against ωB97M-V": {"on_each_member's_sign": {"agree": 2, "disagree": 0}, "on_each_pair's_order": {"agree": 1, "disagree": 0}, "mean_difference": 0.025, "mean_absolute_difference_as_percent_of_the_mean_size": 5.3, "mean_absolute_difference_in_changes_between_members_as_percent_of_their_mean_size": 15.6}}}, {"quantity": "the threshold at 0 K of dissociative ionisation, in eV", "methods_and_checks": ["A threshold is the least energy that an electron has to bring for the parts at rest, with no barrier or resonance calculated, and a negative one means that the step gives out energy. Single points in PySCF, in a triple-zeta basis with diffuse functions (quadruple zeta for CCSD(T)), on ωB97X-D3(BJ) structures, with a shared spin–orbit shift and, unless the value is vertical, zero-point energy. A member may never have been made. Each ion has the lowest form that any start reached. Other isomers weren't searched for, and may lie lower. The check that follows covers only the members that are marked as within it. On 16 measured thresholds of dissociative ionisation (of halomethanes, three hydrides and three carbonyls), ωB97M-V is off by a mean of 0.25 eV (2.1%), which passes the limit of 3% that was set beforehand, as do its trends."], "members": [{"member": "e⁻ + CHI → CH⁺ + I + 2 e⁻", "note": "It's within the check. The methods disagree on the spin of CHI: the triplet is lower in PBE0-D3(BJ) and r²SCAN-D4, by up to 0.25 eV. The relaxed CHI is taken as the singlet in every method. In the reference determinant of CCSD(T), CHI is a mixture of spins (⟨S²⟩ is 0.48, against 0.00 for a pure singlet), which makes CCSD(T) less sure.", "ωB97M-V": 13.28, "PBE0-D3(BJ)": 13.79, "r²SCAN-D4": 13.79, "B2GP-PLYP-D3(BJ)": 13.39, "CCSD(T)": 13.22}, {"member": "e⁻ + CHBrI → CHBr⁺ + I + 2 e⁻", "ωB97M-V": 11.29, "PBE0-D3(BJ)": 11.52, "r²SCAN-D4": 11.46, "B2GP-PLYP-D3(BJ)": 11.31, "CCSD(T)": 11.3}], "agreement": {"margin": 0.05, "all methods": {"on_each_member's_sign": {"agree": 2, "disagree": 0}, "on_each_pair's_order": {"agree": 1, "disagree": 0}}, "PBE0-D3(BJ) against ωB97M-V": {"on_each_member's_sign": {"agree": 2, "disagree": 0}, "on_each_pair's_order": {"agree": 1, "disagree": 0}, "mean_difference": 0.37, "mean_absolute_difference_as_percent_of_the_mean_size": 3.0, "mean_absolute_difference_in_changes_between_members_as_percent_of_their_mean_size": 14.1}, "r²SCAN-D4 against ωB97M-V": {"on_each_member's_sign": {"agree": 2, "disagree": 0}, "on_each_pair's_order": {"agree": 1, "disagree": 0}, "mean_difference": 0.34, "mean_absolute_difference_as_percent_of_the_mean_size": 2.8, "mean_absolute_difference_in_changes_between_members_as_percent_of_their_mean_size": 17.1}, "B2GP-PLYP-D3(BJ) against ωB97M-V": {"on_each_member's_sign": {"agree": 2, "disagree": 0}, "on_each_pair's_order": {"agree": 1, "disagree": 0}, "mean_difference": 0.065, "mean_absolute_difference_as_percent_of_the_mean_size": 0.5, "mean_absolute_difference_in_changes_between_members_as_percent_of_their_mean_size": 4.5}, "CCSD(T) against ωB97M-V": {"on_each_member's_sign": {"agree": 2, "disagree": 0}, "on_each_pair's_order": {"agree": 1, "disagree": 0}, "mean_difference": -0.025, "mean_absolute_difference_as_percent_of_the_mean_size": 0.3, "mean_absolute_difference_in_changes_between_members_as_percent_of_their_mean_size": 3.5}}}, {"quantity": "the threshold at 0 K of dissociative attachment, with the electron on what remains, in eV", "methods_and_checks": ["A threshold is the least energy that an electron has to bring for the parts at rest, with no barrier or resonance calculated, and a negative one means that the step gives out energy. Single points in PySCF, in a triple-zeta basis with diffuse functions (quadruple zeta for CCSD(T)), on ωB97X-D3(BJ) structures, with a shared spin–orbit shift and, unless the value is vertical, zero-point energy. A member may never have been made. Each ion has the lowest form that any start reached. Other isomers weren't searched for, and may lie lower. Thresholds of attachment aren't checked against measurements."], "members": [{"member": "e⁻ + CHI → CH⁻ + I", "note": "The methods disagree on the spin of CHI: the triplet is lower in PBE0-D3(BJ) and r²SCAN-D4, by up to 0.25 eV. The relaxed CHI is taken as the singlet in every method. In the reference determinant of CCSD(T), CHI is a mixture of spins (⟨S²⟩ is 0.48, against 0.00 for a pure singlet), which makes CCSD(T) less sure.", "ωB97M-V": 1.37, "PBE0-D3(BJ)": 1.42, "r²SCAN-D4": 1.31, "B2GP-PLYP-D3(BJ)": 1.42, "CCSD(T)": 1.44}, {"member": "e⁻ + CHBrI → CHBr⁻ + I", "ωB97M-V": 0.88, "PBE0-D3(BJ)": 1.1, "r²SCAN-D4": 1.0, "B2GP-PLYP-D3(BJ)": 0.99, "CCSD(T)": 0.88}], "agreement": {"margin": 0.05, "all methods": {"on_each_member's_sign": {"agree": 2, "disagree": 0}, "on_each_pair's_order": {"agree": 1, "disagree": 0}}, "PBE0-D3(BJ) against ωB97M-V": {"on_each_member's_sign": {"agree": 2, "disagree": 0}, "on_each_pair's_order": {"agree": 1, "disagree": 0}, "mean_difference": 0.135, "mean_absolute_difference_as_percent_of_the_mean_size": 12.0, "mean_absolute_difference_in_changes_between_members_as_percent_of_their_mean_size": 34.7}, "r²SCAN-D4 against ωB97M-V": {"on_each_member's_sign": {"agree": 2, "disagree": 0}, "on_each_pair's_order": {"agree": 1, "disagree": 0}, "mean_difference": 0.03, "mean_absolute_difference_as_percent_of_the_mean_size": 8.0, "mean_absolute_difference_in_changes_between_members_as_percent_of_their_mean_size": 36.7}, "B2GP-PLYP-D3(BJ) against ωB97M-V": {"on_each_member's_sign": {"agree": 2, "disagree": 0}, "on_each_pair's_order": {"agree": 1, "disagree": 0}, "mean_difference": 0.08, "mean_absolute_difference_as_percent_of_the_mean_size": 7.1, "mean_absolute_difference_in_changes_between_members_as_percent_of_their_mean_size": 12.2}, "CCSD(T) against ωB97M-V": {"on_each_member's_sign": {"agree": 2, "disagree": 0}, "on_each_pair's_order": {"agree": 1, "disagree": 0}, "mean_difference": 0.035, "mean_absolute_difference_as_percent_of_the_mean_size": 3.1, "mean_absolute_difference_in_changes_between_members_as_percent_of_their_mean_size": 14.3}}}]}